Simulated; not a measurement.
{"formula": "CdP2", "space_group": "I4_122", "property": "point defect", "of": {"defect": "C on P's site"}, "method": {"name": "HSE06 supercell at one k-point, with the atoms held where r²SCAN left them after a search in PBEsol, and corrected for its size", "program": "VASP 6.6.1, with our DFT code for the band gap and the permittivities, and pydefect 0.10.1 for the correction"}, "notes": ["Charges from +1 to −1 were calculated, in a supercell of 48 atoms whose images lie 11.0 Å apart. There, at one mean-value k-point, away from Γ, VASP relaxed ten defect structures with PBEsol, and then, with r²SCAN, the best at each charge that the defect held. A relaxation stops, often at its first step in the second functional, once it is predicted to gain under 4 meV more in the first or 8 meV in the second, and that gain is counted. One that runs out of steps may have up to 50 meV left. The size correction (after Kumagai and Oba) uses a static permittivity of 12.7 to 14.9 by axis.", "Only the nearest neighbours are listed, so longer bonds may be left out."], "structure": {"cell": {"a": 7.75, "c": 4.481}, "sites": [["Cd", "4a", 0, 0, 0], ["P", "8f", 0.4234, 0.25, 0.125]], "relaxed_in": "r²SCAN", "starting_structure": "a calculated one from the Alexandria database"}, "values": {"host_band_gap_eV": 1.37, "stable_charges": [1, -1], "further_charges_may_be_stable": true, "transition_levels": [{"charges": "+1/-1", "above_valence_band_eV": 0.49, "below_conduction_band_eV": 0.88}]}, "ground_state": {"method": "r²SCAN", "program": "our DFT code", "energy_above_hull_meV_per_atom": 20, "magnetic_order": "none"}, "notes_on_the_results": {"notes": ["VASP then ran HSE06 on three of the defect's structures and on the perfect cell, with the atoms held. Those are the states that were stable in r²SCAN or might become so, and the hybrid hasn't tested any other charge. The valence-band top is the perfect cell's highest level, moved by r²SCAN's step from its k-point to the true top, and the gap of 1.4 eV is HSE06's by our DFT code.", "As the Fermi level rises through the gap, the defect's charge goes from +1 to −1. (+1/−1) lies 0.49 eV above the valence-band top and 0.88 eV below the conduction-band bottom. It takes more than one electron at once, but there the charge 0 lies 0.07 eV higher, so near that a negative U isn't shown.", "Counting from the valence-band top, the study from r²SCAN's energies, in the same gap, has (+1/−1) at 0.45 eV.", "At a charge of −1, it has 2 P at 1.82 Å and 2 Cd at 2.34 Å, where P had 2 P at 2.21 Å and 2 Cd at 2.63 Å. At a charge of +1, it has 2 P at 1.69 to 1.79 Å and 1 Cd at 2.29 Å, where P had 2 P at 2.21 Å and 2 Cd at 2.63 Å (of which 1 Cd is now 3.63 Å away), and lies 0.7 Å off the site.", "The remaining notes are on the crystal's structure and ground state.", "The crystal lies 20 meV per atom above another structure of this formula, one from the Materials Project in space group P4_12_12.", "At its size, the gap in r²SCAN is typically 20 to 40% too narrow, by our tests, and can be under half the real one."], "on_the_method": {"known_error": "Only two deep acceptors' levels were checked, which were 0.06 and 0.13 eV deeper than measured."}}, "run_times": {"this_property": ["Our DFT code, r²SCAN single point (6 atoms, 81 k-points): 5 s on 4 vCPUs (AMD EPYC).", "Our DFT code, HSE06 single point with band energies (6 atoms, 6×6×6 k-mesh, bands at 1 k-point): 45 s on 16 vCPUs (AMD EPYC).", "Our DFT code, r²SCAN single point with band energies (6 atoms, 192 k-points, bands at 4 k-points): 8 s on 4 vCPUs (AMD EPYC).", "Our DFT code, r²SCAN DFPT Γ-point phonons, permittivity and Born charges with their ground state (6 atoms, 108 k-points, 9×9×9 k-mesh for the density and further k-points of its own for the field's response): 92 s on 4 vCPUs (AMD EPYC).", "pydefect, finite-size charge corrections, 11 runs: 2 to 3 s each on 4 vCPUs (AMD EPYC), summing to 28 s.", "Its runs, timed or not, include those on the perfect crystal, and the semilocal search for the defect's structures."]}}